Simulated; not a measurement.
{"formula": "Pb4Sn3WO13", "space_group": "R3m", "property": "spin–orbit splittings at the band edges", "method": {"name": "r²SCAN with spin–orbit coupling", "program": "dft", "known_error": "In our tests on 11 semiconductors with no atom heavier than tellurium, r²SCAN's split-off energies were typically 5% under the measured ones (in Carrier and Wei, arXiv:cond-mat/0403409), while its gaps are usually too narrow, and its spin splittings have had only one test against measurement (Sakano et al., arXiv:1205.3005)."}, "notes": ["The bands, and so the gap, were made self-consistent with spin–orbit coupling, with no atom moved.", "Coordinates of k are in the reciprocal axes of the conventional cell.", "The remaining notes are on the crystal's structure and ground state.", "The gap in r²SCAN is typically 20 to 30% too narrow, by our tests.", "With spin–orbit coupling a gap in r²SCAN is usually too narrow, so it needn't be nearer the real one than the gap without."], "structure": {"cell": {"a": 7.476, "c": 18.558}, "sites": [["Pb", "3a", 0, 0, 0], ["Pb", "9b", 0.1662, 0.8338, 0.8345], ["Sn", "9b", 0.1675, 0.8325, 0.3298], ["W", "3a", 0, 0, 0.4944], ["O", "3a", 0, 0, 0.1289], ["O", "9b", 0.1217, 0.8783, 0.4382], ["O", "9b", 0.1348, 0.8652, 0.6915], ["O", "9b", 0.2017, 0.7983, 0.9686], ["O", "9b", 0.2092, 0.7908, 0.2202]], "relaxed_in": "r²SCAN", "starting_structure": "a guess, made by putting other elements into another crystal's structure, and relaxing or resizing it with learned potentials"}, "values": {"r²SCAN_gap_without_the_coupling_eV": 1.67, "r²SCAN_gap_with_the_coupling_eV": 1.55, "valence_top_at": "near k = (0.33, 0.33, 0.5)", "conduction_bottom_at": "Γ", "valence_spin_splitting_meV": 1, "conduction_spin_splitting_meV": 0, "conduction_spin_splitting_coefficient_α_eV_Å": "under 0.05"}, "ground_state": {"method": "r²SCAN", "program": "dft", "energy_above_hull_meV_per_atom": 0, "magnetic_order": "none"}, "notes_on_the_results": {"notes": ["Without the coupling, neither edge is a threefold level that lies clear of the other bands, so no split-off energy is given.", "Spins at the valence edge: the band's two branches lie 1.4 meV apart. The edge is a valley away from the k-points at which time reversal makes them meet, so it has no linear coefficient. Of such points the band comes nearest to the edge at the zone-boundary point k = (0.5, 0, 0.5), 26 meV lower, near which its branches part by 2αk, with α of 0.09 eV Å roughly along [2 1 0] and next to nothing across it.", "Spins at the conduction edge: the band's two branches lie within 1 meV of each other. Near Γ they have no splitting that is linear in k, or one with a coefficient under 0.05 eV Å. The fit gives about 0.015, which is too small to be resolved here."]}, "run_times": {"this_property": ["r²SCAN+SOC single point with band energies (21 atoms, 3×3×3 k-mesh, with a search for the band edges over many further k-points): 54 s on 16 vCPUs (Intel Xeon)."]}}